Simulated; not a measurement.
{"formula": "AgZn2GaSe4", "space_group": "I-42m", "property": "lattice thermal conductivity", "of": {"temperature_K": 600}, "method": {"name": "the phonons' Boltzmann equation with three-phonon, four-phonon and isotope scattering, and wave-like tunnelling between branches, on forces from r²SCAN", "program": "The DFT code, phono3py 4.13 and FourPhonon 1.3, with our own scripts for the force constants", "known_error": "In our tests near 300 K, some in PBEsol, crystals that were too anharmonic for this method or had imaginary modes came out at 0.3 to 4 times the measured value."}, "notes": ["The crystal is taken as perfectly ordered, and any mixing of its elements on one kind of site, as in a solid solution, would usually lower the conductivity, and greatly if their masses differ widely.", "Wavevectors q are in the reciprocal axes of the conventional cell.", "The remaining notes are on the crystal's structure and ground state.", "r²SCAN puts Cu's and Ag's filled d levels too high, so such a compound's gap is typically 0.6 to 1.1 eV too narrow, and can close."], "caution": "Some of these results are doubtful; see the notes after them.", "structure": {"cell": {"a": 5.823, "c": 11.212}, "sites": [["Ag", "2a", 0, 0, 0], ["Zn", "4d", 0, 0.5, 0.25], ["Ga", "2b", 0, 0, 0.5], ["Se", "8i", 0.2346, 0.2346, 0.3707]], "relaxed_in": "r²SCAN", "starting_structure": "a calculated one from the Materials Project"}, "values": {"conductivity_W_per_m_K": null}, "ground_state": {"method": "r²SCAN", "program": "dft", "energy_above_hull_meV_per_atom": 9, "magnetic_order": "none"}, "notes_on_the_results": {"notes": ["The conductivity isn't settled, since in displacements as large as thermal motion's at 600 K the cubic forces are 30.7% of the harmonic ones, and we trust force constants of the lattice at rest only up to 30%. Its phonons' widths are on average 5.3% of their frequencies. The fitted force constants give no imaginary phonon.", "The solution itself came to 1.40 W/(m K), as a mean over directions. That and the figures below may be far off, and count as no values. In our tests, crystals that were too anharmonic mostly came out at 0.4 to 0.9 times their measured conductivities, but CuI at 4 times. The force constants were fitted to the forces in 140 randomly displaced supercells, with Born charges found by perturbation theory with r²SCAN.", "By direction, the solution came to 1.41 W/(m K) in the plane of a and b, and 1.38 along c.", "The heat capacity is 1.72 MJ/(m³ K). In displacements as large as classical thermal motion's, the cubic forces are 31% of the harmonic ones. The strongest bonds set that figure, which says little of a loosely held atom. Over all the modes, most of which carry little heat, the phonons' widths are on average 5.3% of their frequencies, and would be 3.3% without four-phonon scattering. Four-phonon collisions make 32% of the scattering of those that carry the heat.", "Half of the heat is carried by phonons below 27 cm⁻¹, and nine tenths below 97, in a spectrum that reaches 267 and whose widest gap runs from 226 to 240. Half is carried by free paths of over 28 nm, in modes that hold 0.44% of the heat capacity. Half is carried by phonons that are faster than 1.9 km/s, and half by those that live longer than 12 ps. These medians follow whichever modes still carry the heat, so more scattering can raise them.", "By frequency, in steps of 20 cm⁻¹ from zero, the shares of the heat are 29, 35, 9, 11, 7 and 5%, with 4% above 120. By branch, counted from the lowest at each wavevector, the first 6 carry 31, 21, 14, 5, 5 and 3%, and the other 18 together 22%.", "These are the 8 modes with the largest shares of the heat on this mesh of 1,210 wavevectors, each with its number of equivalent wavevectors, its frequency, speed and lifetime, and their joint share: branch 1 at q = (1/11, 0, 0), ×4, 12 cm⁻¹, 2.2 km/s, 120 ps, 5.8%; branch 2 at q = (1/11, 0, 0), ×4, 12 cm⁻¹, 2.3 km/s, 95 ps, 5.0%; branch 3 at q = (1/11, 0, 0), ×4, 20 cm⁻¹, 3.8 km/s, 32 ps, 4.8%; branch 1 at q = (1/11, 0, 1/5), ×8, 13 cm⁻¹, 1.6 km/s, 96 ps, 4.7%; branch 3 at q = (0, 0, 1/5), ×2, 23 cm⁻¹, 3.7 km/s, 47 ps, 3.9%; branch 1 at q = (1/11, 1/11, 0), ×4, 12 cm⁻¹, 1.6 km/s, 99 ps, 2.3%; branch 1 at q = (1/11, 1/11, 1/5), ×8, 17 cm⁻¹, 1.7 km/s, 45 ps, 2.2%; branch 1 at q = (2/11, 1/11, 1/5), ×16, 24 cm⁻¹, 1.9 km/s, 22 ps, 2.1%. The modes nearest Γ also stand for the longer waves that the mesh misses, so their shares, and those of the lowest frequencies, depend on the mesh. The four-phonon rates are sampled at random, so the lifetime and share of a mode that is scattered mostly that way can be far off.", "It would be 50% higher without four-phonon scattering, the same with one isotope of each element, and 1% lower by relaxation times, which treat every collision as resisting the flow. Tunnelling between modes gives 12% of it, or 0.17 W/(m K), which is left out of the shares of the heat above. Our own correction for the longest sound waves, which phono3py's mesh samples poorly, gives 14% of the conductivity. In grains of 100 nm, whose walls scatter every phonon, it is 1.00 W/(m K), or 71% as much. Of the heat in those grains, tunnelling aside, half is carried below 42 cm⁻¹ and nine tenths below 108, and the lowest three branches carry 53%. With the bulk crystal's tunnelling, the conductivity within such a grain is 1.02 W/(m K) along a, 1.02 along b and 0.97 along c. Tunnelling isn't calculated again for the mean values without four-phonon scattering, with one isotope of each element and in grains, but is held at 0.17 W/(m K).", "By the fitted force constants, the lowest optical mode at Γ is 46 cm⁻¹, moving the atoms mostly perpendicular to c, with 44% of its kinetic energy on Ag, 33% on Se and 23% on Zn; and the lowest mode of the waves that double the cell, at q = (1/2, 1/2, 0), is 38 cm⁻¹, moving the atoms mostly perpendicular to c, with 58% of its kinetic energy on Ag and 33% on Se. Under 40 cm⁻¹ the fit can be off by tens of cm⁻¹, and can hide a weak instability.", "At 600 K its phonons are strongly damped. Heat then also shifts their frequencies, which is left out, and can change the value by a third or more.", "A separate calculation of its harmonic spectrum, by frozen waves, found no imaginary mode at its own wavevectors.", "The remaining notes are on the crystal's structure and ground state.", "Learned potentials relaxed some other structures of this formula and put them higher, and DFT didn't calculate them, so one may still be lower."]}, "run_times": {"this_property": ["Drawing of randomly displaced supercells: 1 s on 4 vCPUs (AMD EPYC).", "r²SCAN single point, 80 runs: from 10 s (32 atoms, 12 k-points) to 22 s (40 atoms, 12 k-points) on 16 vCPUs (AMD EPYC), summing to 19 min.", "r²SCAN single point, 64 runs: from 16 s (24 atoms, 9 k-points) to 40 s (40 atoms, 6 k-points) on 4 vCPUs (AMD EPYC), summing to 30 min.", "r²SCAN DFPT permittivity and Born charges with their ground state (8 atoms, 147 k-points, 8×8×8 k-mesh for the density and further k-points of its own for the field's response): 54 s on 16 vCPUs (AMD EPYC).", "phono3py and FourPhonon, phonon Boltzmann transport with three-phonon scattering and randomly sampled four-phonon processes, after a fit of force constants to given forces (8 atoms, 1,210 three-phonon q-points): 2.3 min on 16 vCPUs (Intel Xeon).", "Together these used 8.0 vCPU-hours."]}}